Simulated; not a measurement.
{"formula": "C28H28Br2N2O12", "space_group": "P-1", "property": "Bader charges", "method": {"name": "r²SCAN+rVV10, with Bader's analysis of the density", "program": "our DFT code", "known_error": "In our tests on over 100 crystals, our DFT code's and VASP's mean charges of an element differed by 0.01 e in the median, and by about 0.3 e at most, in perchlorates, where our DFT code's match a calculation with all the electrons."}, "notes": ["Sites are numbered by element in the order of the structure's list, and are given only where an element's atoms differ by 0.05 e or more.", "A Bader charge is not an oxidation state: in a salt it's usually smaller, and in an alloy it also counts how the atoms share the space.", "Our own script averages the atoms' charges, and gives any maximum of the density on a bond between two like atoms of a non-metal or metalloid to those atoms.", "The remaining notes are on the crystal's structure and ground state.", "In a crystal of molecules, the gap in r²SCAN+rVV10 was typically 35 to 45% narrower than by G₀W₀ in our tests."], "values": {"mean_charges_e": {"C": 0.31, "H": 0.34, "O": -1.26, "N": -1.38, "Br": -0.04}, "charges_of_unlike_sites_e": {"C1": 0.02, "C2": 0.48, "C3": -0.02, "C4": 0.01, "C5": 0.02, "C6": 0.49, "C7": 1.76, "C8": -0.01, "C9": 0.0, "C10": 1.69, "C11": -0.01, "C12": -0.12, "C13": -0.02, "C14": 0.01, "H1": 0.19, "H2": 0.08, "H3": 0.1, "H4": 0.56, "H5": 0.62, "H6": 0.17, "H7": 0.15, "H8": 0.08, "H9": 0.63, "H10": 0.64, "H11": 0.67, "H12": 0.08, "H13": 0.1, "H14": 0.63}, "mean_basin_volumes_Å3": {"C": 9.5, "H": 4.1, "O": 18.0, "N": 12.8, "Br": 33.0}}, "structure": {"cell": {"a": 6.655, "b": 8.31, "c": 13.493, "alpha": 73.98, "beta": 85.97, "gamma": 76.23}, "sites": [["C", "2i", -0.027, 0.3319, 0.1988], ["C", "2i", 0.0491, 0.7051, 0.696], ["C", "2i", 0.048, 0.4462, 0.9719], ["C", "2i", 0.0739, 0.4963, 0.8607], ["C", "2i", 0.1464, 0.3676, 0.8096], ["C", "2i", 0.1652, 0.4117, 0.7038], ["C", "2i", 0.2296, 0.7794, 0.3797], ["C", "2i", 0.2904, 0.8103, 0.193], ["C", "2i", 0.2982, 0.6998, 0.292], ["C", "2i", 0.3181, 0.8746, 0.0028], ["C", "2i", 0.3356, 0.7488, 0.1062], ["C", "2i", 0.3593, 0.5228, 0.3025], ["C", "2i", 0.3958, 0.5717, 0.1194], ["C", "2i", 0.4106, 0.4589, 0.217], ["H", "2i", -0.0184, 0.1657, 0.3545], ["H", "2i", 0.0253, 0.2269, 0.1635], ["H", "2i", 0.1103, 0.3108, 0.0084], ["H", "2i", 0.1287, 0.6131, 0.57], ["H", "2i", 0.0964, 0.1138, 0.5432], ["H", "2i", 0.1872, 0.2335, 0.8527], ["H", "2i", 0.2168, 0.3177, 0.6603], ["H", "2i", 0.2453, 0.9479, 0.1832], ["H", "2i", 0.2472, 0.9762, 0.4965], ["H", "2i", 0.316, -0.0161, 0.678], ["H", "2i", 0.3699, 0.8886, 0.8568], ["H", "2i", 0.4285, 0.5199, 0.0536], ["H", "2i", 0.46, 0.3215, 0.227], ["H", "2i", 0.5123, 0.0252, 0.7066], ["O", "2i", 0.1093, 0.7114, 0.4455], ["O", "2i", 0.21, 0.0119, 0.56], ["O", "2i", 0.2556, 0.029, 0.9909], ["O", "2i", 0.2882, 0.9133, 0.3778], ["O", "2i", 0.3764, 0.8016, 0.9264], ["O", "2i", 0.3841, -0.0061, 0.7378], ["N", "2i", 0.1166, 0.5774, 0.6502], ["Br", "2i", 0.3853, 0.3561, 0.4321]], "relaxed_in": "r²SCAN+rVV10", "starting_structure": "a measured one from the Crystallography Open Database"}, "ground_state": {"method": "r²SCAN+rVV10", "program": "our DFT code", "energy_above_hull_meV_per_atom": 202, "magnetic_order": "none"}, "notes_on_the_results": {"notes": ["The remaining notes are on the crystal's structure and ground state.", "Its volume ends 8% smaller than in the measured structure from which it began. The calculation leaves out thermal and zero-point expansion."]}, "run_times": {"this_property": ["Our DFT code, r²SCAN+rVV10 single point with Bader charges (72 atoms, 64 k-points): 34 s on 16 vCPUs (AMD EPYC)."]}}